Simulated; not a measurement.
{"formula": "Lu2Zr2O7", "space_group": "C2/m", "property": "lattice thermal conductivity", "of": {"temperature_K": 600}, "method": {"name": "the phonons' Boltzmann equation by relaxation times, with three-phonon and isotope scattering, and wave-like tunnelling between branches, on forces from r²SCAN", "program": "The DFT code and phono3py 4.13, with our own scripts for the force constants", "known_error": "In our tests near 300 K, some in PBEsol, crystals that were too anharmonic for this method or had imaginary modes came out at 0.3 to 4 times the measured value."}, "notes": ["The crystal is taken as perfectly ordered, and any mixing of its elements on one kind of site, as in a solid solution, would usually lower the conductivity, and greatly if their masses differ widely.", "An element's sites are numbered in the order in which the structure lists them.", "Wavevectors q are in the reciprocal axes of the conventional cell.", "The remaining notes are on the crystal's structure and ground state.", "The gap in r²SCAN is typically 20 to 30% too narrow, by our tests."], "caution": "Some of these results are doubtful; see the notes after them.", "values": {"conductivity_W_per_m_K": null}, "structure": {"cell": {"a": 6.856, "b": 9.274, "c": 5.538, "beta": 100}, "sites": [["Lu", "4g", 0, 0.3102, 0], ["Zr", "4i", 0.2572, 0, 0.3993], ["O", "2c", 0, 0, 0.5], ["O", "4i", 0.4422, 0, 0.7356], ["O", "8j", 0.2323, 0.1775, 0.1991]], "relaxed_in": "r²SCAN", "starting_structure": "a calculated one from the Alexandria database"}, "ground_state": {"method": "r²SCAN", "program": "dft", "energy_above_hull_meV_per_atom": 133, "magnetic_order": "none"}, "notes_on_the_results": {"notes": ["The conductivity isn't settled, since the fitted force constants give imaginary phonons, among them a long sound wave of 5i cm⁻¹ at q = (1/9, 0, −1/9) (in the Brillouin zone of C2/m), moving the atoms mostly along b, with 53% of its kinetic energy on Lu, 28% on Zr and 18% on O (12% on O3), which may be the fit's error or a real instability.", "With the imaginary modes simply left out, phono3py gives 2.5 W/(m K) at 600 K, as a mean over directions, with principal values from 2.2 to 2.9. That is by relaxation times and tunnelling, and without four-phonon scattering. It may be far off, and counts as no value. In our test in DFT, five real crystals with modes of up to 110i cm⁻¹ came out at 0.3 to 1.9 times their measured conductivities.", "A separate calculation of its harmonic spectrum, by frozen waves, found no imaginary mode at its own wavevectors.", "The remaining notes are on the crystal's structure and ground state.", "Another structure of this formula, one built by analogy with a form of Gd₂Zr₂O₇, in space group Fd-3m, lies 26 meV per atom below the crystal."]}, "run_times": {"this_property": ["Drawing of randomly displaced supercells: 2 s on 4 vCPUs (AMD EPYC).", "r²SCAN single point, 88 runs: from 13 s (33 atoms, 6 k-points) to 33 s (44 atoms, 2×2×2 k-mesh) on 4 vCPUs (AMD EPYC), summing to 31 min.", "r²SCAN single point, 44 runs: from 9 s (55 atoms, 6 k-points) to 23 s (55 atoms, 9 k-points) on 16 vCPUs (AMD EPYC), summing to 10 min.", "r²SCAN DFPT permittivity and Born charges with their ground state (11 atoms, 60 k-points, further k-points of its own for the field's response): 13 s on 16 vCPUs (AMD EPYC).", "phono3py, harmonic phonons, after a fit of force constants to given forces (11 atoms, 810 q-points): 63 s on 16 vCPUs (Intel Xeon).", "phono3py, phonon Boltzmann transport by relaxation times with three-phonon scattering, after a fit of force constants to given forces (11 atoms, 810 q-points): 3.8 min on 16 vCPUs (Intel Xeon).", "Together these used 6.1 vCPU-hours."]}}